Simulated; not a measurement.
{"formula": "PbMo2O5(SeO3)2", "space_group": "P-1", "property": "one free layer's structure and bands, and the energy to peel it off the crystal", "method": {"name": "r²SCAN+rVV10, with HSE06 for the gap that is marked so", "program": "dft", "known_error": "In our tests its exfoliation energies lay within the wide scatter of measurements for three crystals and 35% under the one measurement for a fourth, the gaps of 11 monolayers were on average a fifth narrower than tunnelling spectra give on a substrate (which itself narrows them), and the ionisation energies of three dichalcogenides were within 0.15 eV of the usual values on a substrate, so that with the narrow gaps their affinities came out 0.4 to 0.6 eV too large, while wide-gap BN's ionisation energy was 1.5 eV too small. Those tests were all without HSE06."}, "notes": ["Here k is in the reciprocal vectors of the layer's cell.", "The layer's other figures leave out spin–orbit coupling.", "The shortest contact between the crystal's layers is Se–O.", "The layer was relaxed with about 14 Å of vacuum between its images, keeping its symmetry, and wasn't tested for distortions or unstable vibrations. Its cell is converged to about 0.3% by its stress, with any steps made between relaxations in fixed cells.", "The space group and the ground state are the bulk crystal's, as are the sizes of the errors in the later notes, though their warnings about the method hold for the layer too.", "The remaining notes are on the crystal's structure and ground state.", "The gap in r²SCAN+rVV10 is typically 20 to 30% too narrow, by our tests."], "caution": "Some of these results are doubtful; see the notes after them.", "structure": {"free_layer": {"layer_group_in_its_standard_setting": "p112/a", "cell": {"a": 8.147, "b": 8.862, "gamma": 96.62}, "columns": ["element", "x", "y", "height_Å"], "atoms": [["Pb", 0.25, 0.5, -0.486], ["Pb", 0.75, 0.5, 0.486], ["Mo", 0.0466, 0.8781, -1.491], ["Mo", 0.4534, 0.1219, -1.491], ["Mo", 0.5466, 0.8781, 1.491], ["Mo", 0.9534, 0.1219, 1.491], ["Se", 0.6379, 0.7763, -1.742], ["Se", 0.8621, 0.2237, -1.742], ["Se", 0.1379, 0.7763, 1.742], ["Se", 0.3621, 0.2237, 1.742], ["O", 0.5361, 0.0745, -2.967], ["O", 0.9639, 0.9255, -2.967], ["O", 0.1239, 0.7079, -1.744], ["O", 0.3761, 0.2921, -1.744], ["O", 0.25, 0.0, -1.478], ["O", 0.5434, 0.6094, -1.236], ["O", 0.9566, 0.3906, -1.236], ["O", 0.6781, 0.2317, -0.886], ["O", 0.8219, 0.7683, -0.886], ["O", 0.5551, 0.9039, -0.693], ["O", 0.9449, 0.0961, -0.693], ["O", 0.0551, 0.9039, 0.693], ["O", 0.4449, 0.0961, 0.693], ["O", 0.1781, 0.2317, 0.886], ["O", 0.3219, 0.7683, 0.886], ["O", 0.0434, 0.6094, 1.236], ["O", 0.4566, 0.3906, 1.236], ["O", 0.75, 0.0, 1.478], ["O", 0.6239, 0.7079, 1.744], ["O", 0.8761, 0.2921, 1.744], ["O", 0.0361, 0.0745, 2.967], ["O", 0.4639, 0.9255, 2.967]], "relaxed_in": "r²SCAN+rVV10"}, "bulk_crystal": {"cell": {"a": 7.771, "b": 8.207, "c": 8.835, "alpha": 83.03, "beta": 64.94, "gamma": 66.02}, "sites": [["Pb", "2i", 0.0826, 0.2223, 0.4711], ["Mo", "2i", 0.2259, 0.9652, 0.0466], ["Mo", "2i", 0.2331, 0.3721, 0.8038], ["Se", "2i", 0.2545, 0.5534, 0.1451], ["Se", "2i", 0.2686, 0.767, 0.6843], ["O", "2i", 0.0966, 0.5218, 0.0675], ["O", "2i", 0.105, 0.9036, 0.8692], ["O", "2i", 0.1181, 0.7823, 0.1911], ["O", "2i", 0.1393, 0.6276, 0.7197], ["O", "2i", 0.167, 0.4921, 0.3409], ["O", "2i", 0.1862, 0.889, 0.5458], ["O", "2i", 0.2347, 0.1685, 0.9246], ["O", "2i", 0.2704, 0.0201, 0.2031], ["O", "2i", 0.2879, 0.2798, 0.6161], ["O", "2i", 0.4522, 0.7993, 0.9225], ["O", "2i", 0.4551, 0.3883, 0.7818]], "relaxed_in": "r²SCAN+rVV10", "starting_structure": "a measured one from the Crystallography Open Database"}}, "values": {"exfoliation_energy_meV_per_Å2": 22.0, "exfoliation_energy_meV_per_atom": 49, "layer_band_gap_eV": 2.86, "layer_gap_is_direct": null, "layer_least_direct_gap_eV": 2.93, "layer_least_direct_gap_at": "Γ", "layer_band_gap_hse06_eV": 3.74, "layer_band_gap_with_spin_orbit_eV": 2.83, "layer_ionisation_energy_eV": 7.43, "layer_electron_affinity_eV": 4.57, "layer_magnetic_order": "none", "layer_thickness_between_outermost_nuclei_Å": 5.93, "layer_strain_when_freed_percent": {"least": -0.8, "greatest": 0.4}, "layer_spacing_in_the_crystal_Å": 6.47, "shortest_contact_between_layers_Å": 2.8}, "ground_state": {"method": "r²SCAN+rVV10", "program": "dft", "energy_above_hull_meV_per_atom": 3, "magnetic_order": "none"}, "notes_on_the_results": {"notes": ["The layer's gap comes out indirect, with its valence top at Γ and its conduction bottom at a point near k = (0.5, −0.08), but by under 0.1 eV, too little for the method to settle.", "In HSE06, by the DFT code, at the same positions and without spin–orbit coupling, the layer's gap is 3.74 eV, direct or nearly so. The crystal's gap in HSE06 is 3.28 eV.", "In the DFT code's r²SCAN+rVV10, the layer's gap is 2.83 eV with spin–orbit coupling and 2.86 eV without."]}, "run_times": {"this_property": ["r²SCAN+rVV10 single point, 12 runs (32 atoms): from 11 s to 17 s (both of those: 45 k-points) on 16 vCPUs (AMD EPYC), summing to 2.6 min.", "r²SCAN+rVV10 single point (32 atoms, 6 k-points, cell with vacuum): 26 s on 4 vCPUs (AMD EPYC).", "r²SCAN+rVV10 relaxation in a fixed cell, 5 runs (32 atoms, 9 k-points, cell with vacuum): from 19 s (7 steps) to 31 s (8 steps) on 16 vCPUs (AMD EPYC), summing to 2.0 min.", "r²SCAN+rVV10 single point with band energies, 6 runs (32 atoms, cell with vacuum): from 19 s (9 k-points, bands at 10 k-points) to 36 s (9 k-points, bands at 27 k-points) on 16 vCPUs (AMD EPYC), summing to 2.8 min.", "HSE06 single point with band energies, 2 runs (32 atoms): 32 s (4 k-points, bands at 1 k-point, cell with vacuum) and 37 s (3×3×3 k-mesh, bands at 5 k-points) on 32 vCPUs (AMD EPYC).", "r²SCAN+rVV10+SOC single point with band energies (32 atoms, 6 k-points, bands at 14 k-points, cell with vacuum): 45 s on 16 vCPUs (AMD EPYC).", "Together these used 2.8 vCPU-hours."]}}